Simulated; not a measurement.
{"formula": "Ac4PtSe3", "space_group": "Cmmm", "property": "vacancy", "of": {"defect": "Pt vacancy", "charge": 0}, "method": {"name": "r²SCAN+rVV10 supercell, relaxed in a fixed cell", "program": "dft", "known_error": "In 25 pure metals the vacancy's energy was 0.3 eV from the measured one on average and up to 1.1 eV off; no alloy or metallic compound was checked, and of magnetic compounds only two oxides, whose O vacancies were 0.3 and 0.9 eV too high."}, "notes": ["It is in a supercell of 48 atoms that repeats every 11.7 Å.", "In the compound the chemical potential of Pt is at most its element's, and wherever it is lower, the vacancy costs less by as much.", "The values leave out spin–orbit coupling."], "structure": {"cell": {"a": 9.099, "b": 12.826, "c": 4.338}, "sites": [["Pt", "2a", 0, 0, 0], ["Ac", "4h", 0.2287, 0, 0.5], ["Ac", "4i", 0, 0.2489, 0], ["Se", "2b", 0.5, 0, 0], ["Se", "4f", 0.25, 0.25, 0.5]], "relaxed_in": "r²SCAN+rVV10", "starting_structure": "a calculated one from the Alexandria database"}, "values": {"formation_energy_with_its_atom_put_in_its_element_eV": 2.89, "the_same_with_no_atom_moved_eV": 2.98, "element_as": "fcc Pt (space group Fm-3m)", "change_of_net_moment_muB": 0.0}, "ground_state": {"method": "r²SCAN+rVV10", "program": "dft", "energy_above_hull_meV_per_atom": 14, "magnetic_order": "none"}, "notes_on_the_results": {"notes": ["Relaxing moves the nearest atoms: 6 Ac by 0.06 Å outwards on average.", "A learned potential (PET-OMat) gave DFT its first guess, and found no other low minimum by pushing the atoms around this vacancy."]}, "run_times": {"this_property": ["The learned potential PET-OMat, relaxations of a supercell with a vacancy (47 atoms, 1 defect position): 22 s on 16 vCPUs (AMD EPYC).", "r²SCAN+rVV10 relaxation in a fixed cell, 2 runs (15 k-points, 4 steps): 9.0 min (48 atoms) and 9.9 min (47 atoms) on 16 vCPUs (Intel Xeon).", "r²SCAN+rVV10 single point, 5 runs: from 50 s (8 atoms, 600 k-points) to 17 min (47 atoms, 100 k-points) on 16 vCPUs (Intel Xeon), summing to 43 min.", "r²SCAN+rVV10 single point (8 atoms, 90 k-points): 54 s on 4 vCPUs (Intel Xeon).", "Together these used 17 vCPU-hours.", "Its runs, timed or not, include those on the perfect crystal, but not any shared ones behind its element's energy."]}}